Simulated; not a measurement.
{"formula": "FePaV2O6", "space_group": "P1", "property": "refractive index and optical absorption", "method": {"name": "r²SCAN+U by independent particles, moved to HSE06's gap, without excitons, local fields, phonons or spin–orbit coupling", "program": "dft", "known_error": "We have no test on magnets, and in our tests on 54 other crystals with direct gaps over 1.2 eV, it missed the refractive index measured below the gap by 3% on average."}, "notes": ["HSE06 can hold up moments and open a false gap in a compound that is really a metal, as many with one d electron or a mixed valence are.", "The onsets share the error of HSE06's gap. In our tests on 44 magnetic insulators of 3d metals, HSE06 missed the measured gap, mostly an edge of absorption, by 0.7 eV on average, and was usually too wide.", "The remaining notes are on the crystal's structure and ground state.", "Few compounds of Pa have been made, so a missing competing phase is likelier than usual.", "In our tests on oxides, the gap in r²SCAN with a U missed measured ones by 0.5 eV on average, and was about as often too wide as too narrow.", "r²SCAN+U can choose the wrong magnetic order, or give one to a crystal that really has none."], "caution": "Some of these results are doubtful; see the notes after them.", "structure": {"cell": {"a": 5.355, "b": 5.398, "c": 5.579, "alpha": 117.89, "beta": 90.5, "gamma": 119.87}, "sites": [["Fe", "1a", 0, 0, 0], ["Pa", "1a", 0.5086, 0.0005, 0.4948], ["V", "1a", 0.2124, 0.4184, 0.6219], ["V", "1a", 0.7142, 0.4165, 0.1209], ["O", "1a", 0.0939, 0.5123, 0.3438], ["O", "1a", 0.3284, 0.2497, 0.818], ["O", "1a", 0.4158, 0.2562, 0.3328], ["O", "1a", 0.6022, 0.9101, 0.8313], ["O", "1a", 0.8374, 0.9156, 0.3356], ["O", "1a", 0.9433, 0.5163, 0.8267]], "relaxed_in": "r²SCAN+U (U = 2.5 eV on Fe and 1 eV on V)", "starting_structure": "a calculated one from the Alexandria database"}, "values": {"refractive_index_at_long_wavelengths": 2.42, "electronic_permittivity": 5.88, "refractive_index_at_589_nm": 2.38, "refractive_index_at_589_nm_by_polarisation": {"at 38° from a": 2.22, "at 4° from b": 2.53, "at 54° from c": 2.67}, "birefringence_at_long_wavelengths": 0.221, "birefringence_at_589_nm": 0.447, "abbe_number": null, "onset_of_direct_absorption_at_1_per_μm_eV": 1.85, "onset_above_band_gap_eV": 0.06, "onset_of_direct_absorption_at_10_per_μm_eV": 1.86, "direct_absorption_at_589_nm_per_μm": 20, "efficiency_of_an_ideal_solar_cell_0.5_μm_thick_by_direct_absorption_percent": 24.6}, "ground_state": {"method": "r²SCAN+U", "program": "dft", "energy_above_hull_meV_per_atom": 132, "magnetic_order": "antiferromagnetic"}, "notes_on_the_results": {"notes": ["Every transition is moved up by 1.04 eV, which makes the least direct gap 1.85 eV, as in HSE06. The band gap in HSE06 is 1.79 eV, and without phonons nothing is absorbed between the two.", "The transition across r²SCAN+U's least direct gap is weak: its Kane energy 2|p|²/m is 0.02 eV, as a mean over polarisations. No transition at that point up to 3.0 eV higher has a mean Kane energy of 1 eV. But absorption is strong just above that gap, so the transition across the least direct gap doesn't describe the edge.", "Some polarisation reaches 1 per μm at 1.85 eV, and at 2.05 eV all of them do, a spread of 0.20 eV. The first polarisation lies at 9° from a and the last nearly perpendicular to the ac plane, 78° apart.", "Up to 9 eV, the mean ε₂, smoothed by 0.1 eV, has peaks of 3.8 at 2.0 eV, 2.6 at 2.8 eV, 3.2 at 3.6 eV and 4.6 at 6.7 eV.", "Light of 589 nm lies above the direct gap, so the index there is the real part of a complex one, which we haven't tested and which can change fast with the wavelength. The mean index doesn't rise from 656 nm to 486, where it is 3.22 and 2.39, so it has no Abbe number.", "Sunlight (AM1.5G) offers 20.0 mA/cm² above the band gap of 1.79 eV, of which a film 500 nm thick on a mirror, with no reflection at its front, absorbs 18.0 by direct transitions. With only the radiative loss of a perfect absorber with that gap, a film's efficiency would be 24.6%. That is as uncertain as the absorption near the edge.", "The shift exceeds the gap that it corrects, so the strength of the absorption near the edge is uncertain. Where that absorption is strong, the index is uncertain too, even at long wavelengths. In a magnet one shift for all transitions is crude, and those within an ion's own shell, which colour many such crystals, are missing. If p, d or f levels of Pa form a band edge, spin–orbit coupling mixes them, which can brighten a weak or forbidden transition, though not one that parity forbids, and can shrink the spread between polarisations. r²SCAN+U misplaces the f levels of Pa, so the transitions from or to them are unreliable.", "The remaining notes are on the crystal's structure and ground state.", "The lowest calculated mixture of competing phases rests on the fitted energy of Fe, with which that metal's compounds are usually off by 0.1 eV for each of its atoms, and seldom by over 0.3. Alloys and other metal-rich compounds of Fe are left out in r²SCAN+U, and one of them might lower the mixture."]}, "run_times": {"this_property": ["HSE06 single point with band energies (20 atoms, 32 k-points, bands at 3 k-points, spin-polarised): 11 min on 16 vCPUs (Intel Xeon).", "r²SCAN+U single point with independent-particle optics, 2 runs (20 atoms, 196 k-points, spin-polarised): 4.9 min (1 k-point for the optics, 80 empty bands) and 39 min (108 empty bands, k·p interpolation between the k-points) on 16 vCPUs (Intel Xeon).", "Together these used 15 vCPU-hours."]}}